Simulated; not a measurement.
{"film": "amorphous InGaZnO₄", "defect": "one H in an oxygen vacancy", "method": "Plane-wave PAW DFT in VASP 6.6.1, with the potentials In_d, Ga_d_GW, Zn, O and H, at 450 eV, in a periodic amorphous cell of about 72 metal atoms, made self-consistent at the one k-point (¼, ¼, ¼). Each run begins with a rough one in PBEsol, which in a charged cell gives a BRMIX warning, as it starts from neutral atoms. Every run is a single point at a structure that r²SCAN relaxed in our DFT code, in a cell that a learned potential had quenched. A defect's structure is a minimum from a search about one site. It needn't be the lowest there, nor its charge the stable one. The cell has one defect for about 100 O, and a uniform background cancels any charge. Its O are matched to the perfect film's by the least movement, which also names any vacant site, and a distance from the defect is from the nearest of that site and its H. r²SCAN and LAK are meta-GGAs, and HSE06 is a screened hybrid. A quadrupole coupling, as NMR sees it, is C_Q = eQV_zz/h, where V_zz is the largest principal value in size of the electric field gradient at the nucleus, with the atoms at rest and no spin. η is that tensor's asymmetry, from 0 to 1, and near 1 the sign of C_Q means little. Q is 2.85783 for ²H, −25.58 for ¹⁷O, 772 for ¹¹⁵In, 107 for ⁷¹Ga and 122 for ⁶⁷Zn, in mb (Pyykkö, Mol. Phys. 116, 1328, 2018), the last good to 8%. The cores are frozen, so their polarisation is left out. The atoms described are any H, any hydroxyl's O, the nearest metal to any H on metal and, where electrons are trapped, the nearby metal or pair of metals whose spheres gain most s electrons in r²SCAN. Beside an H, those must also match the metals that hold the electrons in our DFT code. If that leaves no O or no metal, the most changed one is added, which is that within 4 Å whose 1s level the defect moves most, up or down. In, Ga and Zn count as bonded to O within 2.65, 2.35 and 2.5 Å, and to H within 2.45, 2.2 and 2.25, and H to O within 1.3.", "film's_making": "The film is modelled by 8 cubic, periodic and stoichiometric cells of 168 atoms, with no surface and no hydrogen of their own. A learned potential cooled each from a melt, at 10 K/ps from 1,900 to 700 K, at no pressure. r²SCAN relaxed the cells to zero pressure, though a cube keeps a shear stress of about 1 GPa, and aged them: it put a vacancy (neutral, and +2) or a proton at each O, or a hydride beside each metal atom, relaxed, undid that and relaxed again, and kept any form that was over 0.04 eV lower with no O–O or metal–metal bond. A wider search can still find lower ones. A sputtered or ALD film isn't made so, and its structure may differ.", "known_errors": "Against PySCF's r²SCAN with all electrons in 11 small molecules, the gradients at In, Ga and Zn were on average 10 to 12% too small with the usual potentials, and 2 to 4% with semicore ones, which free the next s and p shells. With either they were about 4% too small at O, and 3% too large at H. In four cells of amorphous InGaZnO₄, semicore potentials raised In's by 10%, Ga's by 9% and Zn's by 4%. No value here is corrected for that. In five defects' cells with the usual potentials, a cutoff of 600 eV or four k-points moved an element's in r²SCAN by under 1% on average. No larger cell was tried, and no second code has repeated a film.", "lab_check": "Against seven measured couplings of Zn, Ga and O in crystalline oxides and hydroxides, r²SCAN's median miss was 20%, which misses our bar of 15%, LAK's 20% and HSE06's 18%. r²SCAN's were 20 to 26% too small at three Ga, 43% at the one Zn, and up to 17% too large at three O. With semicore potentials, which we tried afterwards, its median miss was 18%. We found none at In or H, or in a film.", "series": "Quadrupole couplings: single H atoms in oxygen vacancies in amorphous InGaZnO₄", "cell": {"name": "cell 1, site 98", "atoms_with_no_defect": "In24 Ga24 Zn24 O96", "side_Å": 12.93, "film's_density_g/cm³": 5.84}, "charge": "−1", "hydrogen_is": "H on metal", "metals_about_the_vacant_site_in_the_perfect_film": "InGaZn", "atoms_within_4_Å_of_the_defect_or_described_below,_by_their_numbers_in_this_cell,_xyz_in_Å": "the vacant site: -0.11 0.44 -0.60; H 167: 0.00 0.00 0.00; Zn 59: 1.39 0.68 0.71; In 15: -0.81 -1.54 -0.79; Ga 42: 0.04 0.96 -2.69; Ga 31: -2.28 0.63 0.83; O 130: -2.65 -0.45 -0.55; O 163: -1.36 0.10 2.34; O 140: -1.84 2.34 0.30; O 112: -1.11 -0.62 -2.96; O 124: 1.96 -0.70 1.89; O 158: 0.63 3.14 -1.25; O 150: 0.73 2.32 1.61; Ga 39: 2.46 0.31 -2.00; O 162: -1.62 2.01 -2.57; O 96: -0.23 -2.68 1.20; O 111: 2.71 1.34 -0.50; Ga 41: -0.22 3.27 0.33; O 108: 0.80 -2.63 -1.50; In 4: 0.25 -1.44 2.81; O 138: 3.40 -1.25 -1.31; In 19: -0.41 1.84 3.37; O 144: -2.19 -3.14 -0.56; Zn 53: -2.90 0.59 -3.30; Zn 69: 1.11 -3.76 0.05; In 2: -3.08 2.95 -1.31", "about_this_form": ["A wider search in r²SCAN has since found a lower form at this site and charge.", "In r²SCAN this form's highest filled level lies over the conduction edge or within 0.3 eV of it, so in a larger cell the band may take its electrons.", "Its H is bonded as at charge +1, and metals nearby trap the two further electrons. Except in Ga-rich films with no In, such forms nearly always lie over their site's form at +1 in HSE06, even with the Fermi level at the conduction edge."], "nuclei": [{"nucleus": "²H of atom 167", "is": "an H on metal", "neighbours_(and_how_many_O_each_metal_has)": "Zn at 1.70 Å (3 O), In at 1.91 Å (5 O); nearest O at 2.71 and 2.74 Å", "C_Q_MHz": {"r²SCAN": 0.065, "LAK": 0.067, "HSE06": 0.068}, "η": {"r²SCAN": 0.19, "LAK": 0.18, "HSE06": 0.19}}, {"nucleus": "¹⁷O of atom 158", "is": "the most changed O within 4 Å", "neighbours_(and_how_many_O_each_metal_has)": "Ga at 1.79 Å (4 O), Ga at 1.80 Å (4 O)", "from_the_defect_Å": 2.88, "in_the_perfect_film": "Ga at 1.83 Å (4 O), Ga at 1.84 Å (4 O), Ga at 2.11 Å (5 O)", "moved_from_there_Å": 0.22, "in_the_perfect_film_in_r²SCAN": {"C_Q_MHz": 6.05, "η": 0.31}, "C_Q_MHz": {"r²SCAN": -5.47, "LAK": -5.22, "HSE06": -5.72}, "η": {"r²SCAN": 0.89, "LAK": 0.86, "HSE06": 0.86}}, {"nucleus": "⁶⁷Zn of atom 59", "is": "the nearest metal to an H on metal", "neighbours": "O at 1.90, 1.91 and 1.98 Å; H at 1.70 Å; nearest metal Ga at 2.94 Å", "from_the_defect_Å": 1.7, "in_the_perfect_film": "O at 1.91, 1.93, 1.95 and 2.07 Å; nearest metal Ga at 3.09 Å", "moved_from_there_Å": 0.25, "in_the_perfect_film_in_r²SCAN": {"C_Q_MHz": 15.3, "η": 0.66}, "C_Q_MHz": {"r²SCAN": 15.7, "LAK": 15.6, "HSE06": 16.0}, "η": {"r²SCAN": 0.93, "LAK": 0.94, "HSE06": 0.97}}, {"nucleus": "⁷¹Ga of atom 42", "is": "a metal with a share of the trapped electrons", "neighbours": "O at 1.92, 1.97 and 1.98 Å; nearest metal Ga at 2.60 Å", "from_the_defect_Å": 2.16, "in_the_perfect_film": "O at 1.86, 1.88, 1.89, 2.09 and 2.11 Å; nearest metal Zn at 2.96 Å", "moved_from_there_Å": 0.56, "s_electrons_gained_in_r²SCAN": 0.16, "in_the_perfect_film_in_r²SCAN": {"C_Q_MHz": -26.6, "η": 0.21}, "C_Q_MHz": {"r²SCAN": -26.2, "LAK": -28.0, "HSE06": -27.6}, "η": {"r²SCAN": 0.69, "LAK": 0.64, "HSE06": 0.67}}, {"nucleus": "⁷¹Ga of atom 39", "is": "a metal with a share of the trapped electrons", "neighbours": "O at 1.84, 1.84 and 1.94 Å; nearest metal Ga at 2.60 Å", "from_the_defect_Å": 2.92, "in_the_perfect_film": "O at 1.81, 1.85, 1.86 and 1.91 Å; nearest metal Ga at 3.05 Å", "moved_from_there_Å": 1.19, "s_electrons_gained_in_r²SCAN": 0.07, "in_the_perfect_film_in_r²SCAN": {"C_Q_MHz": 13.0, "η": 0.83}, "C_Q_MHz": {"r²SCAN": 26.2, "LAK": 26.6, "HSE06": 27.0}, "η": {"r²SCAN": 0.88, "LAK": 0.79, "HSE06": 0.87}}], "other_atoms_within_4_Å": {"columns": "the atom (and its neighbours), its distance from the defect in Å, C_Q in MHz in the perfect film in r²SCAN, the same here in r²SCAN, LAK and HSE06, and η here in r²SCAN", "rows": ["In 15 (5 O and 1 H, was 6 O) 1.91 266 272 271 283 0.28", "Ga 31 (4 O) 2.50 18.9 -17.1 -17.2 -18.0 0.78", "O 130 (InGaZn, was InGaZn2) 2.69 -3.56 3.32 3.10 3.47 0.91", "O 163 (In2GaZn) 2.71 -2.14 -1.77 -1.61 -1.88 0.83", "O 140 (InGa2, was InGa2Zn) 2.72 3.98 4.75 4.51 4.92 0.57", "O 112 (InGa2Zn) 2.77 -3.41 -3.06 -2.90 -3.19 0.29", "O 124 (In2Zn) 2.81 5.50 5.41 4.98 5.69 0.60", "O 150 (In2GaZn) 2.92 1.75 -1.58 -1.55 -1.67 0.40", "O 162 (In2GaZn) 2.93 -1.84 -2.59 -2.51 -2.67 0.90", "O 96 (In3Zn) 2.95 -2.09 -2.34 -2.06 -2.53 0.94", "O 111 (InGaZn) 2.96 5.22 5.52 5.15 5.69 0.50", "Ga 41 (4 O) 2.98 -8.0 12.5 12.5 13.2 0.37", "O 108 (InGaZn) 3.14 5.27 4.76 4.38 4.95 0.88", "In 4 (5 O) 3.17 266 263 260 277 0.24", "O 138 (Ga2Zn) 3.85 5.28 5.24 4.90 5.43 0.52", "In 19 (6 O) 3.86 167 190 189 199 0.45", "O 144 (In2Zn2) 3.86 -2.95 -2.53 -2.50 -2.61 0.07", "Zn 53 (5 O) 3.89 -19.9 -27.4 -27.8 -28.4 0.63", "Zn 69 (4 O) 3.92 -20.4 -20.3 -20.5 -21.3 0.28", "In 2 (5 O) 3.95 236 -173 -171 -185 0.70"]}, "run_times": ["r²SCAN ground state, with core levels and field gradients, in VASP, 2 runs (168 atoms): 577 to 796 s each on 16 vCPUs (AMD EPYC, Intel Xeon).", "LAK ground state, with core levels and field gradients, in VASP (168 atoms): 630 s on 16 vCPUs (AMD EPYC).", "HSE06 ground state, with core levels and field gradients, in VASP (168 atoms): 4,241 s on 16 vCPUs (AMD EPYC)."]}